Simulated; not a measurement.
{"formula": "CaPd2Si2", "space_group": "I4/mmm", "property": "barrier to an atom's migration", "of": {"atom": "Pd", "mechanism": "interstitial", "path": "the easiest that leads in all three directions"}, "method": {"name": "r²SCAN in a supercell, on paths from nudged elastic bands in the learned potential PET-MAD", "program": "The DFT code, with UPET 0.3.1 and ASE 3.30 for the paths", "known_error": ""}, "notes": ["The barrier is the least energy, above the lowest form of one isolated interstitial, at which the hops that were found join into one network in three directions. The energy to make the interstitial, its binding to other defects, and zero-point motion are left out.", "The supercell has 45 atoms and repeats every 9.9 Å, with the crystal's lattice held. The interstitial is neutral, since the crystal is a metal.", "Within one search, any second potential only recalculates the energies, with no atom moved, and its figures aren't given here.", "The search follows a limited number of forms and hops, and can miss a lower path.", "Fixed settings of the search for hops, unless a run says otherwise: BFGS relaxes the defect's forms to 0.015 eV/Å or for 150 steps, whichever comes first. Each hop is first relaxed halfway along, in up to 5 of the roomiest ways past the atoms in between. Only hops that may bear on a barrier, and a few more, get a band, by one of those ways. Another way gets one only if its middle lies below that band's top, so a lower way can be missed. A band starts with 5 to 9 images between its ends, and has springs of 1 eV/Å² and the improved tangent. FIRE moves it to 0.3 eV/Å or for 25 steps, and then, with its top image climbing and looser limits for the others, to 0.04 eV/Å or for 80 steps. A band that passes a resting place is split there. A top image that hasn't settled is then moved on its own, by BFGS. A hop is given up if its ends relax to other places, if over 0.12 eV/Å is left on its top image, or if an atom jumps over 2.2 Å between images. In a larger cell BFGS relaxes each form and saddle to 0.01 eV/Å or for 110 steps, with a saddle kept from moving along its unstable mode, or along its band if none is found. It counts as lost there if its fastest atom's distance to one of its 4 nearest neighbours changes by over 0.3 Å. Any band still running 120 minutes into the search is stopped, and so is any relaxation at 180 minutes.", "Fixed settings of the denser bands in PET-MAD: up to 12 hops that still have no saddle, and may decide the easiest path or the barrier that was asked for, get such bands from two starts, and keep the lower. Those have 7 to 35 images between their ends, whatever number the run has set, and springs of 5 eV/Å². FIRE moves them whole for up to 250 steps, and only then do their top images climb, by BFGS. They are given up 220 minutes into the search, and in this potential the search's other two limits on time are 180 minutes longer than usual.", "Fixed settings of DFT's correction of a hop: it takes up to 10 quasi-Newton steps, which start from the potential's force constants and move no atom over 0.2 Å. They end once the next is predicted to change the energy by under 0.02 eV, or 0.06 after the last that is allowed, and that change is added. A saddle whose first forces reach 0.15 eV/Å (rms) is also tested by a step off it, if any step is left."], "caution": "Some of these results are doubtful; see the notes after them.", "values": {"barrier_in_all_three_directions_eV": 1.49, "hops_calculated_in_DFT": [{"between": "form A and form A", "atoms_move_by_Å": [2.48, 2.47], "saddle_above_the_lowest_form_eV": 1.49}], "energy_above_the_lowest_form_eV": {"form A": 0.0, "form B": 0.53}, "neighbours_of_the_atom_that_moves_farthest": {"at_the_limiting_saddle": "2 Si at 2.33 Å and 1 Pd at 2.50 Å", "nearest_other_atom_there": "Ca at 2.67 Å", "nearest_Si_there_had_they_not_moved": "2.09 Å"}, "by_the_learned_potential_alone": {"barrier_in_all_three_directions_without_size_correction_eV": null, "energies_along_the_limiting_hop_without_size_correction_eV": [0.0, 0.29, 0.98, 1.38, 1.0, 0.3, 0.01], "limiting_hop_bows_by_Å": 0.0}}, "structure": {"cell": {"a": 4.189, "c": 9.893}, "sites": [["Ca", "2a", 0, 0, 0], ["Pd", "4d", 0, 0.5, 0.25], ["Si", "4e", 0, 0, 0.3792]], "relaxed_in": "r²SCAN", "starting_structure": "a calculated one from the Materials Project"}, "ground_state": {"method": "r²SCAN", "program": "dft", "energy_above_hull_meV_per_atom": 0, "magnetic_order": "none"}, "notes_on_the_results": {"notes": ["The potential's own figures, the hops' lengths and the neighbours at the saddle come from structures that the learned potential PET-MAD relaxed and DFT didn't. The potential was trained on r²SCAN.", "As the potential relaxes it in this supercell, without DFT, the interstitial can rest in several forms. Form A is at (0.00, 0.50, 0.50), with 4 Si at 2.45 Å, 2 Ca at 2.54 Å and 2 Pd at 2.64 Å. Form B, which is 0.37 eV higher, is at (0.12, 0.12, 0.50), with 2 Si at 2.22 Å and 3 Ca at 2.62 to 3.02 Å.", "For the interstitial and the saddle, DFT's energy is that of a structure which the potential relaxed and DFT didn't, since DFT's forces on it were already small. The path also needs 1 other kind of hop, with a lower saddle, which this calculation left to the potential.", "The barrier isn't corrected for the strain between the defect and its periodic copies, which is often worth 0.1 eV. The potential's correction, from a cell of 270 atoms (17.3 Å), wasn't applied, since its energies shift there against each other by up to 0.21 eV, which is more than strain would explain, so the cell's size may matter more than usual. The potential's own barrier is about the same in both cells, at 1.38 and 1.37 eV.", "On the potential's interstitial and saddle, r²SCAN found forces of 0.07 eV/Å (rms), for which the change from relaxing, under 0.02 eV, was only estimated.", "Of 21 candidate hops, the potential has a finished band for 18. The search dropped 1 of the 21 beforehand, for lying over about 5 eV halfway or for sliding to another resting place. With no correction for the cell's size, it has the limiting hop's top at 1.38 eV. The lowest hop that this calculation left to the potential is one from form A to form B, of 1.66 Å, with its top at 0.37 eV. Those with no finished band include one from form A to form A, of 4.19 Å along a, whose roughly relaxed middle lies at 2.00 eV.", "The easiest path, which crosses the crystal in the ab plane, takes 0.53 eV, by a calculation that rests partly on structures which only the potential relaxed.", "The potential's own barrier has no value, since the interstitial's forms shift against each other by 0.21 eV between supercells of 45 and 270 atoms. Taken as they stand, its energies give 1.38 eV in this supercell."]}, "run_times": {"this_property": ["The learned potential PET-MAD, relaxations and nudged elastic bands for an interstitial's hops, then single points of the smaller cell in PET-OMat (46 atoms, at least 18 paths, minima and saddles relaxed again with 271 atoms): 13 min on 16 vCPUs (Intel Xeon).", "The learned potential PET-MAD, finite-difference Hessian to precondition DFT's steps, 3 runs (46 atoms): 28 to 32 s each on 4 vCPUs, summing to 92 s.", "r²SCAN single point, 4 runs (46 atoms, 96 k-points): 32 to 98 s each on 16 vCPUs, summing to 3.8 min.", "Together these used 4.5 vCPU-hours."]}}